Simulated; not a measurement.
{"formula": "NaNiPO4", "space_group": "Pnma", "property": "magnetic ground state among collinear orders", "method": {"name": "r²SCAN+U (U = 2.4 eV on Ni)", "program": "dft", "known_error": "On oxides and halides with a U in our tests, it told rightly whether a magnet has a net moment or is an antiferromagnet in 158 of 184, missed measured ordered moments by 0.3 μB on average, and gave an order to 10 of 11 that really have none. Its competing phases and elements may have used one too. Put on one zero, their energies agreed within 0.13 meV per atom in nine of ten, but about one magnetic run in fifty ended in another state."}, "notes": ["The moments are spins alone, and a site's is that within a sphere whose radius is about 0.4 of its atom's shortest bond.", "In our tests on oxides of divalent Mn or Ni, the gap in r²SCAN with a U was mostly too narrow, by up to 1.8 eV."], "caution": "Some of these results are doubtful; see the notes after them.", "values": {"magnetic_order": "antiferromagnetic", "kind_of_order_is_decided_in_this_method": true, "net_moment_μB_per_formula_unit": 0.0, "site_moments_μB": {"Ni": [1.72, -1.72]}, "list_of_orders": [{"order": "the ground state's order (spins opposed in all of the Ni–Ni pairs at 3.34 Å, none at 4.98 Å and none at 5.07 Å)", "energy_meV_per_magnetic_atom": -5.3}, {"order": "spins opposed in half of the Ni–Ni pairs at 3.34 Å, all at 4.98 Å and half at 5.07 Å", "energy_meV_per_magnetic_atom": -4.2}, {"order": "spins opposed in none of the Ni–Ni pairs at 3.34 Å, all at 4.98 Å and half at 5.07 Å", "energy_meV_per_magnetic_atom": -4.1}, {"order": "spins opposed in all of the Ni–Ni pairs at 3.34 Å, none at 4.98 Å and half at 5.07 Å", "energy_meV_per_magnetic_atom": -4.0}, {"order": "parallel spins", "energy_meV_per_magnetic_atom": 0}]}, "structure": {"cell": {"a": 8.819, "b": 6.682, "c": 4.984}, "sites": [["Na", "4c", 0.1466, 0.25, 0.477], ["Ni", "4a", 0, 0, 0], ["P", "4c", 0.3225, 0.25, 0.9678], ["O", "4c", 0.1449, 0.25, 0.9535], ["O", "4c", 0.382, 0.25, 0.261], ["O", "8d", 0.1224, 0.5631, 0.3218]], "relaxed_in": "r²SCAN+U (U = 2.4 eV on Ni)", "starting_structure": "a calculated one from the Materials Cloud three-dimensional crystals database, as copied in the data set Massive Atomic Diversity"}, "ground_state": {"method": "r²SCAN+U", "program": "dft", "energy_above_hull_meV_per_atom": 0}, "notes_on_the_results": {"notes": ["By their coarse meshes of k-points, the list's energies can be several meV off.", "Spins are opposed in all of the Ni–Ni pairs at 3.34 Å. The spins form alternating (010) layers, 3.3 Å apart.", "This is the lowest state found from 16 collinear starts. The list's distances and energies, per Ni, are from rougher runs with fewer k-points, on the structure relaxed from parallel spins. With the full k-points, and relaxed only where that promised a gain, this state lies 5.3 meV per Ni below parallel spins. Relaxing this order promised next to no gain, so its structure is the one to which the parallel start relaxed. The list leaves out further states, from −2.8 up."]}}